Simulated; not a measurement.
{"fragment": "Ta(CH3)3(NH3)Cl2", "formula": "TaC3H12NCl2", "face": "ε-TaN(10-11)", "about": "Part of a network of reactions for the thermal atomic layer deposition of TaN on itself. The slab was cut from the crystal at rev-vdW-DF2's lattice (a = 5.210, c = 2.913 Å), and is 9.2 Å thick, with its lowest 58% of atoms held and N outermost. In rev-vdW-DF2 it had the lowest surface energy of 12 endings with the film's own formula, of 4 low-index faces that aren't polar, each in its smallest cell. In rev-vdW-DF2's tests of this slab with Cl, CO and an adatom, a finer k-mesh than the energies' moved an energy of adsorption by up to 0.02 eV (0.7%), a wider cell (where the site was the same) by 0.006 eV (0.3%), and more held layers by 0.03 eV (1.1%), where the percentages are of those energies' mean size. Vibrations are taken on a rigid slab, so by the reduced mass the stretch of a bond to one of its N, other than H's, can be a quarter or more too low. The film is taken to be this form of the crystal, though it may grow in another, or be amorphous.", "method": "Plane-wave PAW DFT. rev-vdW-DF2 made the structures and vibrations, from starts that learned potentials proposed, and r²SCAN+rVV10, optB88-vdW and RPBE are single points on those structures. optB88-vdW is close kin to rev-vdW-DF2, so their agreement shows little, and RPBE has no dispersion, so it binds large fragments too weakly. A star marks what is adsorbed. Each fragment is alone in its cell on a clean face, where a film that grows is crowded and rough. Energies are electronic, with no zero-point energy unless they say so. The slab is Ta48N48, with its lowest 56 atoms held, in a cell of 1.12 nm² by 27.5 Å, with a dipole correction. Its k-mesh is 2×2 shifted for structures and 3×3 shifted for energies, which are extrapolated from a Gaussian smearing of 0.2 eV. Each energy had a search for lower electronic states. rev-vdW-DF2's also tested for a magnet, and the other methods have spin only where it found one. Free molecules and solids were relaxed in rev-vdW-DF2 too, in cells and meshes of their own, and each method has one cutoff for them and the slab. Atoms count as bonded within 1.22 times the sum of their covalent radii plus 0.1 Å, and hollows of different stacking aren't told apart. Wavenumbers are with the slab held still, so by the reduced mass the stretch of a bond to one of its atoms is too low, by up to about half where that atom is much the lighter.", "search": "The learned potential PET-MAD relaxed 112 starts, which were made by docking it at random sites. It then tried 96 changes to the lowest. Another learned potential relaxed 144 more starts. DFT relaxed 5 of the proposed structures.", "known_errors": ["Against 9 binding energies of H, O and small molecules on Ru, Rh and Ir, derived from measurements, the mean absolute error was 0.33 eV (29% of the mean size) in rev-vdW-DF2, 0.49 (43%) in r²SCAN+rVV10, 0.33 (29%) in optB88-vdW and 0.29 (25%) in RPBE. In rev-vdW-DF2, all of them were too strong. RPBE's error is mostly that of NH₃ and two alkanes, which it binds too weakly or not at all. In rev-vdW-DF2, 7 differences between them of over 0.2 eV (0.61 on average) were 25% off, and 100% had the right sign. So rev-vdW-DF2 missed our pass mark (0.2 eV and 25%, with differences under 50% off and 85% right in sign). Trends between faces are barely tested. No measured case had a halogen, a precursor or a large ligand, or was on Mo or a compound.", "In all 26 whole reactions that were checked against tabulated enthalpies (of metal halides, carbonyls and RuO₄), all four methods put the way from the gaseous precursor to the film too far uphill, by a mean 1.6 to 1.9 eV a molecule (47% to 57% of the mean size). Their spread doesn't show this error, and how it's shared among the steps is unknown.", "A random 75 early fragments were searched again, about three times as hard and from another seed. In rev-vdW-DF2 that found a state over 0.1 eV lower (3% of a mean formation energy) in 6 of them, by at most 0.8 eV. The larger ones among them had had about 50 to 65 starts on PET-MAD, where later ones have 112."], "first_starts_that_became_something_else_on_PET-MAD": {"Ta(CH3)3(NH3)Cl* + Cl*": 37, "Ta(CH3)2(NH3)Cl2* + CH3*": 12, "Ta(CH3)3(NH3)* + 2 Cl*": 10, "Ta(CH3)2(NH3)Cl* + CH3* + Cl*": 8, "others": 16}, "formation_energy_eV": {"reaction": "Ta(solid) + 3 CH4(g) + 2 HCl(g) + NH3(g) → Ta(CH3)3(NH3)Cl2* + 2.5 H2(g)", "rev-vdW-DF2": -3.25, "r²SCAN+rVV10": -3.75, "optB88-vdW": -3.61, "RPBE": -0.51, "range": "3.24 eV, 117% of their mean size (0.50 eV without RPBE)", "signs": "agree"}, "in_rev-vdW-DF2": {"bonded": "Ta to 1 N and 4 Ta; C to 1 Ta; Cl to 1 Ta (×2)", "bonds_to_the_slab_Å": {"Ta1–N(s)": [2.22], "Ta1–Ta(s)": [2.98, 3.15, 3.53, 3.62], "C2–Ta(s)": [2.25], "Cl14–Ta(s)": [2.44], "Cl15–Ta(s)": [2.42]}, "own_bonds_Å": {"Ta1–C2": 2.62, "Ta1–H4": 2.08, "Ta1–C6": 2.24, "Ta1–C10": 2.3, "Ta1–Cl14": 2.71, "Ta1–Cl15": 2.67, "Ta1–N16": 2.31}, "bader_charge_e": -0.67, "bader_charges_e": {"Ta1": 1.85, "C2": -0.52, "C6": -0.37, "C10": -0.37, "Cl14": -0.63, "Cl15": -0.61, "N16": -1.02}, "work_function_eV": {"clean": 4.28, "with_it": 4.18}, "d_band_centre_of_the_bonded_atoms_when_clean_eV": 0.9, "largest_move_of_a_slab_atom_Å": 0.28, "wavenumbers_cm-1": "63 74 86 117 124 138 151 160 164 187 218 225 261 268 274 287 303 307 311 349 360 405 442 455 467 591 663 675 680 698 699 721 731 1144 1175 1213 1262 1307 1375 1414 1416 1421 1442 1574 1600 2703 2841 2893 2909 2946 2977 2990 2999 3044 3305 3410 3448", "poses_and_their_eV_above_it_on_the_structures_mesh": [["Ta to 1 N and 4 Ta; C to 1 Ta; Cl to 1 Ta (×2)", 0.0], ["Ta to 1 N and 3 Ta; C to 1 Ta (×2); Cl to 1 Ta", 0.34], ["Ta to 1 N and 2 Ta; C to 1 Ta (×2); H to 1 Ta; Cl to 1 Ta", 0.74]], "structure_Å": "Ta1 0.00 0.00 1.63; C2 -2.62 0.15 1.61; H3 -3.31 -0.72 1.64; H4 -1.91 -0.11 2.44; H5 -3.13 1.04 2.01; C6 1.87 1.16 2.06; H7 2.08 1.19 3.14; H8 1.86 2.20 1.71; H9 2.73 0.65 1.57; C10 -0.44 0.19 3.88; H11 0.44 0.62 4.38; H12 -1.29 0.84 4.15; H13 -0.64 -0.80 4.33; Cl14 -1.08 -2.48 1.88; Cl15 -0.87 2.51 1.92; N16 1.51 -1.36 2.74; H17 2.40 -1.37 2.22; H18 1.17 -2.33 2.81; H19 1.68 -1.01 3.68; Ta(s) 0.67 0.38 -1.25; Ta(s) -2.69 0.30 -0.63; Ta(s) -0.53 2.92 -0.45; Ta(s) -0.59 -2.25 -0.50; N(s) 1.09 -1.18 0.11"}, "doubts": ["Some of these results are doubtful; see the notes after them."], "notes_on_the_results": {"doubts": ["In DFT 2 of its 5 starts didn't stay whole, and the lowest of those became Ta(CH3)3(NH3)* + 2 Cl*, so this minimum may be a high and short-lived one, whose energy is no guide to how strongly the face binds it."]}, "run_times": ["a search for a fragment's poses with the learned potential PET-MAD (115 atoms): 1,568 s on 16 vCPUs (AMD EPYC).", "relaxations with a learned potential, and not DFT (115 atoms): 37 s on one shared H100.", "rev-vdW-DF2 relaxation of a slab, 6 runs (96 to 115 atoms): 72 to 1,135 s each on 16 vCPUs (AMD EPYC, Intel Xeon).", "rev-vdW-DF2 single point on a slab, with a search for lower electronic states, 3 runs (96 to 115 atoms): 88 to 674 s each on 16 vCPUs (AMD EPYC, Intel Xeon).", "r²SCAN+rVV10 single point on a slab, with a search for lower electronic states, 2 runs (96 to 115 atoms): 280 to 618 s each on 16 vCPUs (AMD EPYC, Intel Xeon).", "optB88-vdW single point on a slab, with a search for lower electronic states, 2 runs (96 to 115 atoms): 127 to 330 s each on 16 vCPUs (Intel Xeon).", "RPBE single point on a slab, with a search for lower electronic states, 2 runs (96 to 115 atoms): 81 to 103 s each on 16 vCPUs (Intel Xeon).", "rev-vdW-DF2 force constants of an adsorbate by finite differences in the DFT code, 4 runs (115 atoms): 951 to 1,258 s each on 16 vCPUs (AMD EPYC, Intel Xeon)."]}